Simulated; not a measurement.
{"formula": "Na2ZrSe2S", "space_group": "C2/m", "property": "band gap", "method": {"name": "HSE06, without phonons or spin–orbit coupling, but for the values that name the coupling", "program": "dft", "known_error": "In our tests on 150 semiconductors to which it gave 1 to 4 eV, HSE06 missed the measured gap by 0.3 eV on average, and was up to about 1 eV too narrow in ionic ones."}, "notes": ["In our tests on 16 gaps under 4 eV, HSE06 with the coupling was 0.2 eV narrower than measured on average, and it can be 1 eV narrower in an ionic crystal.", "Coordinates of k are in the reciprocal axes of the conventional cell."], "values": {"band_gap_eV": 2.18, "gap_type": "direct", "valence_top_at": "zone-boundary point k = (0, 1, 0)", "conduction_bottom_at": "zone-boundary point k = (0, 1, 0)", "least_direct_gap_eV": 2.18, "band_gap_with_spin_orbit_eV": 2.1}, "structure": {"cell": {"a": 6.894, "b": 11.825, "c": 7.125, "beta": 108.82}, "sites": [["Na", "2a", 0, 0, 0], ["Na", "2d", 0, 0.5, 0.5], ["Na", "4g", 0, 0.3478, 0], ["Zr", "4h", 0, 0.162, 0.5], ["Se", "8j", 0.2443, 0.1799, 0.2712], ["S", "4i", 0.2084, 0, 0.7167]], "relaxed_in": "r²SCAN", "starting_structure": "a calculated one from the Open Quantum Materials Database"}, "ground_state": {"method": "r²SCAN", "program": "dft", "energy_above_hull_meV_per_atom": 4, "band_gap_eV": 1.72, "magnetic_order": "none"}, "notes_on_the_results": {"notes": ["The valence bands are as high at Γ, to within 0.01 eV.", "The gap with spin–orbit coupling is HSE06's, less the 0.08 eV that the coupling takes from the gap in r²SCAN on this structure."]}, "run_times": {"this_property": ["HSE06 single point with band energies (12 atoms, 36 k-points, bands at 5 k-points): 16 s on 16 vCPUs (AMD EPYC).", "r²SCAN+SOC single point with band energies (12 atoms, 32 k-points, with a search for the band edges over many further k-points): 11 s on 16 vCPUs (AMD EPYC).", "Together these used 7.2 vCPU-minutes.", "Of these, the runs added for a study of the band edges with spin–orbit coupling (methods run: r²SCAN+SOC) used 2.9 vCPU-minutes.", "A calculation may also rest on runs that weren't added for it."]}}